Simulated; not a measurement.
{"formula": "Cu2AuPSe4", "space_group": "I-42m", "property": "phonon spectrum", "method": {"name": "harmonic phonons by finite displacements in r²SCAN", "program": "Our DFT code for the forces and phonopy 4.13 for the interpolation, with our own scripts for the force constants and sums", "known_error": "In our tests of r²SCAN, 11 of 136 crystals with a measured structure had an imaginary mode, and in 7 crystals whose lowest mode was at 20i to 73i cm⁻¹, VASP's lay within 9 cm⁻¹ of it."}, "notes": ["The force constants are from frozen waves at 4 distinct wavevectors, on a superlattice that is at least 11 Å across. The softest waves were calculated again with more k-points.", "The electrons are smeared by 0.15 eV, which weakens any anomaly that comes from the Fermi surface.", "The zone's boundary is listed only where a wave doubles the cell.", "In a metal an imaginary mode can depend on the functional: in our test on a compound without moments, one of about 70i cm⁻¹ in r²SCAN was a real 75 in PBEsol.", "The k-points can move a metal's low modes far: in our tests a denser mesh raised one by half in one metal, and made a large imaginary one real in another.", "The dispersion's lines are in the reciprocal axes of the conventional cell, and run from Γ up to the wave that doubles the primitive cell. A point with * is interpolated, which is least sure for the lowest branches, and can make a real mode imaginary. A mode with * that lies below the lowest calculated one may be the interpolation's own error.", "A negative frequency is an imaginary one.", "Wavevectors q are in the reciprocal axes of the conventional cell.", "The values leave out spin–orbit coupling.", "The remaining notes are on the crystal's structure and ground state.", "The ground state's two gaps alone don't show whether spin–orbit coupling has inverted the bands.", "r²SCAN puts Cu's and Ag's filled d levels too high, so such a compound's gap is typically 0.6 to 1.1 eV too narrow, and can close."], "caution": "Some of these results are doubtful; see the notes after them.", "values": {"has_imaginary_modes": true, "most_imaginary_frequency_cm-1": -14, "most_imaginary_at": "Γ", "highest_frequency_cm-1": 365, "optical_frequencies_at_gamma_cm-1": [-14, -14, 37, 60, 94, 94, 120, 120, 145, 159, 174, 176, 176, 176, 193, 194, 194, 206, 336, 336, 354], "frequencies_at_zone_boundary_cm-1": {"q = (0, 0, 1)": [13, 13, 27, 48, 48, 52, 89, 89, 113, 120, 125, 125, 144, 170, 170, 178, 192, 193, 194, 194, 198, 356, 356, 356], "q = (1/2, 0, 1/2)": [19, 22, 25, 53, 56, 69, 80, 86, 102, 108, 124, 140, 160, 163, 172, 172, 186, 186, 197, 198, 204, 341, 345, 356], "q = (1/2, 1/2, 0)": [20, 22, 28, 38, 50, 60, 73, 82, 114, 116, 120, 146, 153, 156, 167, 182, 185, 195, 197, 198, 200, 342, 363, 365]}, "dispersion_cm-1": {"(ζ, 0, 0)": {"ζ = 0": [-14, -14, 0, 0, 0, 37, 60, 94, 94, 120, 120, 145, 159, 174, 176, 176, 176, 193, 194, 194, 206, 336, 336, 354], "ζ = 1/12*": [-16, -13, 13, 15, 19, 39, 60, 94, 94, 118, 120, 146, 158, 174, 175, 176, 177, 192, 194, 195, 206, 336, 337, 353], "ζ = 1/4*": [-10, 8, 25, 36, 53, 55, 61, 92, 92, 109, 124, 147, 156, 170, 172, 176, 181, 189, 195, 198, 205, 338, 343, 348], "ζ = 1/2*": [21, 22, 25, 51, 59, 70, 83, 84, 100, 102, 129, 140, 161, 162, 172, 174, 186, 187, 197, 198, 204, 342, 345, 354], "ζ = 3/4*": [19, 20, 28, 52, 54, 54, 85, 90, 110, 113, 128, 131, 152, 163, 171, 177, 191, 191, 194, 196, 199, 349, 353, 358], "ζ = 1": [13, 13, 27, 48, 48, 52, 89, 89, 113, 120, 125, 125, 144, 170, 170, 178, 192, 193, 194, 194, 198, 356, 356, 356]}, "(ζ, ζ, 0)": {"ζ = 0": [-14, -14, 0, 0, 0, 37, 60, 94, 94, 120, 120, 145, 159, 174, 176, 176, 176, 193, 194, 194, 206, 336, 336, 354], "ζ = 1/24*": [-15, -14, 8, 11, 15, 38, 60, 94, 95, 119, 120, 146, 159, 174, 176, 176, 176, 192, 194, 195, 206, 336, 336, 353], "ζ = 1/8*": [-13, -11, 22, 23, 42, 46, 60, 90, 96, 116, 119, 147, 157, 171, 173, 178, 179, 191, 194, 198, 206, 337, 340, 351], "ζ = 1/4*": [8, 13, 25, 38, 58, 66, 77, 78, 97, 110, 120, 147, 157, 164, 167, 180, 182, 191, 194, 202, 204, 339, 350, 351], "ζ = 3/8*": [18, 19, 28, 42, 54, 64, 75, 85, 105, 113, 120, 147, 156, 158, 165, 181, 185, 194, 195, 201, 202, 341, 358, 361], "ζ = 1/2": [20, 22, 28, 38, 50, 60, 73, 82, 114, 116, 120, 146, 153, 156, 167, 182, 185, 195, 197, 198, 200, 342, 363, 365]}, "(0, 0, ζ)": {"ζ = 0": [-14, -14, 0, 0, 0, 37, 60, 94, 94, 120, 120, 145, 159, 174, 176, 176, 176, 193, 194, 194, 206, 336, 336, 354], "ζ = 1/12*": [-14, -14, 7, 7, 10, 38, 60, 94, 94, 120, 120, 145, 159, 174, 176, 176, 176, 193, 194, 194, 206, 336, 336, 354], "ζ = 1/4*": [-13, -13, 19, 19, 25, 43, 59, 94, 94, 121, 121, 145, 156, 175, 175, 176, 178, 193, 194, 194, 206, 339, 339, 354], "ζ = 1/2*": [-6, -6, 29, 34, 34, 56, 68, 92, 92, 123, 123, 142, 150, 173, 173, 179, 180, 194, 194, 195, 203, 346, 346, 355], "ζ = 3/4*": [11, 11, 28, 44, 44, 53, 90, 90, 94, 125, 125, 133, 146, 171, 171, 178, 186, 194, 194, 197, 198, 354, 354, 356], "ζ = 1": [13, 13, 27, 48, 48, 52, 89, 89, 113, 120, 125, 125, 144, 170, 170, 178, 192, 193, 194, 194, 198, 356, 356, 356]}}, "density_of_states": {"bin_width_cm-1": 20, "percent_of_modes": [5, 8, 9, 5, 8, 7, 5, 9, 10, 17, 4, 0, 0, 0, 0, 0, 0, 11, 1], "percent_imaginary": 0.5}, "mean_frequency_cm-1": null, "zero_point_energy_meV_per_atom": null, "vibrational_entropy_J_per_K_mol_atoms": null, "isochoric_heat_capacity_J_per_K_mol_atoms": null}, "structure": {"cell": {"a": 5.71, "c": 10.594}, "sites": [["Cu", "4d", 0, 0.5, 0.25], ["Au", "2a", 0, 0, 0], ["P", "2b", 0, 0, 0.5], ["Se", "8i", 0.2255, 0.2255, 0.3706]], "relaxed_in": "r²SCAN", "starting_structure": "a calculated one from the Alexandria database"}, "ground_state": {"method": "r²SCAN", "program": "our DFT code", "energy_above_hull_meV_per_atom": 58, "magnetic_order": "none"}, "notes_on_the_results": {"notes": ["There are imaginary modes at 1 of the 4 wavevectors that were calculated. The lowest calculated mode is 14i cm⁻¹ at Γ. It has 49% of its kinetic energy on Au, 28% on Se and 22% on Cu, and moves the atoms mostly perpendicular to c. Au moves furthest. So the crystal, as calculated, would probably distort at 0 K, unless zero-point motion prevents it. Heat can make such a structure stable, which harmonic phonons can't show.", "The sums over the modes don't count as values, since they need every mode to be real. With every imaginary mode, which is 0.6% of all, taken as a real one of the same size, the sums over the zone give a mean frequency of 148 cm⁻¹, a zero-point energy of 27.5 meV per atom, and at 298 K an entropy of 41.3 and a heat capacity of 23.6 J/(K·mol of atoms). The lowest gap in the spectrum runs from 206 to 336 cm⁻¹.", "It's calculated as a metal, without LO–TO splitting, so if the real crystal has a gap, the top of each band of modes may be too low."]}, "run_times": {"this_property": ["Our DFT code, r²SCAN single point, 2 runs (8 atoms): 27 s (576 k-points) and 50 s (1,152 k-points) on 4 vCPUs (AMD EPYC).", "Our DFT code, r²SCAN single point, 68 runs: from 25 s (8 atoms, 576 k-points) to 2.2 min (16 atoms, 576 k-points) on 16 vCPUs (AMD EPYC), summing to 76 min.", "phonopy, phonon spectrum and thermal properties from given force constants (8 atoms): 2 s on 4 vCPUs (AMD EPYC).", "phonopy, phonon density of states from given force constants (8 atoms): 2 s on 4 vCPUs (AMD EPYC).", "phonopy, phonon dispersion from given force constants (8 atoms): 1 s on 4 vCPUs (AMD EPYC).", "Together these used 20 vCPU-hours."]}}